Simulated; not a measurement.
{"formula": "MgNiF4", "space_group": "I4_1md", "property": "effective masses", "method": {"name": "r²SCAN+U without spin–orbit coupling or phonons, as the bare bands' conductivity masses, averaged over each edge's carriers at 300 K", "program": "The DFT code and BoltzTraP2 26.3.1"}, "notes": ["A carrier's mass is the harmonic mean over directions.", "The distance to the next band is the least at one k-point, among the states within 0.1 eV of the edge.", "The moments are held in their order, which a real crystal may have lost at 300 K. Another order, even of nearly the same energy, can halve or double a heavy mass.", "These masses can depend strongly on the U, and with the same U two codes differed by a quarter in one of our tests. Real carriers in such a crystal may hop as small polarons, which are left out.", "Coordinates of k are in the reciprocal axes of the conventional cell.", "The remaining notes are on the crystal's structure and ground state.", "In our tests on five chlorides and bromides, the gap in r²SCAN with a U was up to 1.5 eV too narrow. We have tested no fluoride, whose gap may be several eV too narrow.", "r²SCAN+U can choose the wrong magnetic order, or give one to a crystal that really has none."], "caution": "Some of these results are doubtful; see the notes after them.", "structure": {"cell": {"a": 6.57, "c": 6.117}, "sites": [["Mg", "4a", 0, 0, 0], ["Ni", "4a", 0, 0, 0.4972], ["F", "8b", 0, 0.196, 0.7504], ["F", "8b", 0, 0.1982, 0.2456]], "relaxed_in": "r²SCAN+U (U = 2.4 eV on Ni)", "starting_structure": "a calculated one from the Alexandria database"}, "values": {"electron_mass_mₑ": 4.8, "electron_masses_by_direction_mₑ": {"in the ab plane": 4.3, "along c": 6.2}, "electron_density_of_states_mass_mₑ": 6.7, "effective_density_of_conduction_states_at_300_K_per_cm3": 4.3e+20, "conduction_bottom_at": "zone-boundary point k = (1, 0, 0)", "distance_to_the_next_conduction_band_of_its_spin_eV": 0.08, "hole_mass_mₑ": 8.0, "hole_masses_by_direction_mₑ": {"in the ab plane": 7.9, "along c": 8.1}, "hole_density_of_states_mass_mₑ": 10, "effective_density_of_valence_states_at_300_K_per_cm3": 8.3e+20, "valence_top_at": "zone-boundary point k = (1, 0, 0)", "distance_to_the_next_valence_band_of_its_spin_eV": 0.01}, "ground_state": {"method": "r²SCAN+U", "program": "dft", "energy_above_hull_meV_per_atom": 1, "magnetic_order": "antiferromagnetic"}, "notes_on_the_results": {"on_the_method": {"known_error": "We have no test on magnets or on bands as narrow as its electrons' and holes', whose masses depend strongly on the functional and the U, and whose real carriers often hop as small polarons."}}, "run_times": {"this_property": ["r²SCAN+U single point with band energies, 5 runs (12 atoms, 7×7×7 k-mesh, spin-polarised): from 15 s (bands at 1 k-point) to 34 s (bands at 320 k-points) on 16 vCPUs (AMD EPYC), summing to 2.1 min.", "BoltzTraP2, band interpolation and Boltzmann transport (12 atoms, 12 bands, 349 irreducible k-points): 11 s on 4 vCPUs (Intel Xeon).", "Together these used 35 vCPU-minutes."]}}